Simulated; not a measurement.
{"formula": "SrGe2P2", "space_group": "P4_2mc", "property": "electric field gradients and quadrupole couplings", "method": {"name": "r²SCAN", "program": "dft", "known_error": "In our tests on 74 crystals, 83 quadrupole couplings of various elements lay typically 10% from the measured ones, and within 25% four times in five, though small ones can be far off."}, "notes": ["The gradients are for atoms at rest. Vzz is the tensor's principal value of largest size. A coupling is the size of eQVzz/h, for the isotope's tabulated quadrupole moment Q (Stone, IAEA, INDC(NDS)-0833, 2021). A site's number counts its element's sites in the structure's order."], "structure": {"cell": {"a": 7.532, "c": 8.321}, "sites": [["Sr", "2a", 0, 0, 0], ["Sr", "2c", 0, 0.5, 0.0297], ["Ge", "4e", 0.1655, 0.5, 0.6195], ["Ge", "4e", 0.3301, 0.5, 0.3674], ["P", "8f", 0.2302, 0.2433, 0.7603]], "relaxed_in": "r²SCAN", "starting_structure": "a guess, made by putting other elements into another crystal's structure, and relaxing or resizing it with learned potentials"}, "values": {"sites": {"Sr1": {"Vzz_1e21_V_per_m2": 1.04, "asymmetry": 0.48, "isotope": "87Sr", "quadrupole_coupling_size_MHz": 7.7, "highest_NQR_line_MHz": 1.26}, "Sr2": {"Vzz_1e21_V_per_m2": 1.01, "asymmetry": 0.33, "isotope": "87Sr", "quadrupole_coupling_size_MHz": 7.45, "highest_NQR_line_MHz": 1.23}, "Ge1": {"Vzz_1e21_V_per_m2": -3.06, "asymmetry": 0.21, "Vzz_axis": "towards a neighbouring Ge", "isotope": "73Ge", "quadrupole_coupling_size_MHz": 14.5, "highest_NQR_line_MHz": 2.4}, "Ge2": {"Vzz_1e21_V_per_m2": 3.35, "asymmetry": 0.4, "Vzz_axis": "at 63° to its shortest bond (to P)", "isotope": "73Ge", "quadrupole_coupling_size_MHz": 15.9, "highest_NQR_line_MHz": 2.61}, "P": {"Vzz_1e21_V_per_m2": -7.73, "asymmetry": 0.6}}}, "ground_state": {"method": "r²SCAN", "program": "dft", "energy_above_hull_meV_per_atom": 21, "magnetic_order": "none"}, "notes_on_the_results": {"notes": ["By Löwdin's projections, Ge1's p orbital along the axis of Vzz holds 0.91 electrons, and the two across it 0.84 each on average; Ge2's p orbital along the axis of Vzz holds 0.87 electrons, and the two across it 0.85 each on average. These counts move charge from anions to cations, so they compare only between sites with like neighbours, and to about 0.03 electron. In our tests an imbalance of under 0.2 electron followed the gradient poorly.", "The remaining notes are on the crystal's structure and ground state.", "At its size, the gap in r²SCAN is typically 20 to 40% too narrow, by our tests, and can be under half the real one."]}, "run_times": {"this_property": ["r²SCAN single point with electric field gradients (20 atoms, 5×5×5 k-mesh): 26 s on 4 vCPUs (AMD EPYC).", "r²SCAN single point (20 atoms, 5×5×5 k-mesh): 43 s on 4 vCPUs (AMD EPYC).", "Together these used 4.6 vCPU-minutes."]}}